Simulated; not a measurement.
{"formula": "VAuGa", "space_group": "P2_1/m", "property": "orbital make-up of the electronic states", "method": {"name": "r²SCAN, with Löwdin's projections of the states", "program": "our DFT code", "known_error": "In our tests on 61 crystals, our DFT code and VASP agreed within 0.05 eV on a centre and 1 point on a share nine times in ten, but another choice of orbitals often changes a share by 10 to 60% of itself, and typically moves a centre by 0.1 eV, or by 0.3 for an early metal's d and 0.7 for a metal's p."}, "notes": ["Our DFT code projects the states on free atoms' orbitals, made orthogonal by Löwdin's method, and our own script averages over energy, so counts and shares are approximate.", "A shell's centre is the mean energy of the middle 80% of its filled states, over all its element's atoms, and its marks are the means around their 10% and 90% points. Its count includes its share of the bonds, so a formally empty shell has one too.", "Energies are from the Fermi level, and states are counted down to −12 eV, or −17 for V 3d, Ga 4s and Ga 4p. A shell may have gaps between its marks, so its centre is a mean and needn't be a level. Weight in a distant band can pull a mark far out, and the centre too.", "Densities of states are of both spins, and are converged to about 5%, except beside narrow peaks and in dips. Those at the Fermi level are averaged over about 0.1 eV, so beside a steep edge they take in its tail.", "The rest of the states lies in shells that aren't named, such as most elements' outer s, or in no orbital, as between the atoms. Most metals' empty p shells aren't projected on, so their neighbours' counts and shares take in part of that weight.", "These states are calculated without spin–orbit coupling, which would split Au 5d.", "The remaining notes are on the crystal's structure and ground state.", "r²SCAN's large moments on V made several metals' volumes over 5% too large in our tests."], "caution": "The crystal's structure or ground state is in some doubt; see the notes after the results.", "structure": {"cell": {"a": 4.055, "b": 3.621, "c": 6.55, "beta": 101.96}, "sites": [["V", "2e", 0.2458, 0.25, 0.498], ["Au", "2e", 0.8379, 0.25, 0.8292], ["Ga", "2e", 0.6566, 0.25, 0.1917]], "relaxed_in": "r²SCAN", "starting_structure": "a calculated one from the Alexandria database"}, "values": {"filled_shells": {"V 3d": {"electrons_per_atom": 4.0, "centre_eV": -1.61, "lower_mark_eV": -4.5, "upper_mark_eV": -0.5}, "Au 5d": {"electrons_per_atom": 9.5, "centre_eV": -5.45, "lower_mark_eV": -6.8, "upper_mark_eV": -3.7}, "Ga 4s": {"electrons_per_atom": 1.3, "centre_eV": -7.03, "lower_mark_eV": -9.8, "upper_mark_eV": -2.4}, "Ga 4p": {"electrons_per_atom": 2.5, "centre_eV": -3.78, "lower_mark_eV": -7.8, "upper_mark_eV": -0.8}}, "states_at_the_fermi_level_per_eV_per_atom": 0.27, "mean_states_per_eV_per_atom_in_ranges_from_the_fermi_level": {"−1.5 to 0 eV": 0.71, "−0.3 to 0 eV": 0.43, "0 to 0.3 eV": 0.27, "0 to 1.5 eV": 0.54}, "shares_at_the_fermi_level_percent": {"V 3d": 52, "Ga 4p": 27, "Au 5d": 8, "Ga 4s": 3, "the rest": 10}, "states_at_the_fermi_level_per_eV_per_atom_of_its_element": {"V 3d": 0.42, "Au 5d": 0.061, "Ga 4s": 0.024, "Ga 4p": 0.22}}, "ground_state": {"method": "r²SCAN", "program": "our DFT code", "energy_above_hull_meV_per_atom": 0, "magnetic_order": "antiferromagnetic"}, "notes_on_the_results": {"notes": ["Within 1.5 eV of the Fermi level the density of states, per eV and atom and averaged over about 0.1 eV, is highest (1.16) at the upper end of that range. Within 1.5 eV of the Fermi level it is lowest (0.26) at +0.05 eV.", "The remaining notes are on the crystal's structure and ground state.", "Only some starts reach its moments, and DFT often gives such a metal moments that the real one lacks, so this one's may not be real."]}, "run_times": {"this_property": ["Our DFT code, r²SCAN single point with density of states (6 atoms, 540 k-points, 3,060-point k-mesh for the density of states, spin-polarised): 2.6 min on 16 vCPUs (Intel Xeon)."]}}